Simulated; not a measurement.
{"formula": "MoO3", "space_group": "Pnma", "property": "spin–orbit splittings at the band edges", "method": {"name": "r²SCAN with spin–orbit coupling", "program": "dft", "known_error": "In our tests on 11 semiconductors with no atom heavier than tellurium, r²SCAN's split-off energies were typically 5% under the measured ones (in Carrier and Wei, arXiv:cond-mat/0403409), while its gaps are usually too narrow, and its spin splittings have had only one test against measurement (Sakano et al., arXiv:1205.3005)."}, "notes": ["The bands, and so the gap, were made self-consistent with spin–orbit coupling, with no atom moved.", "The crystal has an inversion, which with time reversal keeps every level twofold, so no band's spins are split.", "The remaining notes are on the crystal's structure and ground state.", "A crystal with this formula and space group has been made, but this one began from another, predicted structure, and needn't have the same arrangement of atoms.", "The gap in r²SCAN is typically 20 to 30% too narrow, by our tests."], "values": {"r²SCAN_gap_without_the_coupling_eV": 2.09, "r²SCAN_gap_with_the_coupling_eV": 2.07, "valence_top_at": "Γ", "conduction_bottom_at": "Γ", "valence_spin_splitting_meV": 0, "valence_spin_splitting_coefficient_α_eV_Å": 0, "conduction_spin_splitting_meV": 0, "conduction_spin_splitting_coefficient_α_eV_Å": 0}, "measured": ["Measured: band gap 3.0 eV (orthorhombic layered).", "Measured: band gap 3.2 eV (orthorhombic alpha-MoO3).", "Measured: optical gap 3.1 eV (commercial sample, approximate, optical absorption edge)."], "structure": {"cell": {"a": 7.186, "b": 5.565, "c": 5.523}, "sites": [["Mo", "4c", 0.2592, 0.25, 0.167], ["O", "4c", 0.4968, 0.25, 0.3115], ["O", "8d", 0.2151, 0.5078, 0.4743]], "relaxed_in": "r²SCAN", "starting_structure": "a guess, made by putting other elements into another crystal's structure, and relaxing or resizing it with learned potentials"}, "ground_state": {"method": "r²SCAN", "program": "dft", "energy_above_hull_meV_per_atom": 0, "magnetic_order": "none"}, "notes_on_the_results": {"notes": ["Without the coupling, neither edge is a threefold level that lies clear of the other bands, so no split-off energy is given."]}, "run_times": {"this_property": ["r²SCAN+SOC single point with band energies (16 atoms, 48 k-points, with a search for the band edges over many further k-points): 10 s on 16 vCPUs (AMD EPYC)."]}}